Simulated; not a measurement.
{"formula": "MgGa", "space_group": "P4/mmm", "property": "Bader charges", "method": {"name": "r²SCAN, with Bader's analysis of the density", "program": "our DFT code", "known_error": "In our tests on over 100 crystals, our DFT code's and VASP's mean charges of an element differed by 0.01 e in the median, and by about 0.3 e at most, in perchlorates, where our DFT code's match a calculation with all the electrons."}, "notes": ["A Bader charge is not an oxidation state: in a salt it's usually smaller, and in an alloy it also counts how the atoms share the space.", "Our own script averages the atoms' charges, and gives any maximum of the density on a bond between two like atoms of a non-metal or metalloid to those atoms.", "Electrons between the atoms, as in an electride, count as an atom's unless the density has a maximum there."], "caution": "The crystal's structure or ground state is in some doubt; see the notes after the results.", "structure": {"cell": {"a": 3.012, "c": 4.056}, "sites": [["Mg", "1a", 0, 0, 0], ["Ga", "1d", 0.5, 0.5, 0.5]], "relaxed_in": "r²SCAN", "starting_structure": "a calculated one from the Materials Project"}, "values": {"mean_charges_e": {"Mg": 1.52, "Ga": -1.52}, "mean_basin_volumes_Å3": {"Mg": 6.7, "Ga": 30.1}}, "ground_state": {"method": "r²SCAN", "program": "our DFT code", "energy_above_hull_meV_per_atom": 46, "magnetic_order": "none"}, "notes_on_the_results": {"notes": ["The remaining notes are on the crystal's structure and ground state.", "The crystal lies 46 meV per atom above another structure of this formula, one built by analogy with a form of CaGa, in space group Cmcm.", "Another structure of this formula, one from the Materials Project in space group I4_1/a, lies 38 meV per atom below the crystal."]}, "run_times": {"this_property": ["Our DFT code, r²SCAN single point with Bader charges (2 atoms, 5,632 k-points): 11 s on 4 vCPUs (Intel Xeon)."]}}